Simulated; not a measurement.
{"series": "P in place of the X (X is the site's own atom), at the dangling bond that H111 leaves in a stack of SiO₂ on Si(001) (model 3), and in stacks of the same bonding, by the channel's share of Ge", "what_changes": "the channel's share of Ge", "about": "These values are gathered from the members' own records, and the series may have further members that aren't given here. A pair of members is compared in the methods that have both. The methods disagree on it if two put it in opposite orders, each by more than any stated margin, and it's otherwise too close to tell if one is within that margin. Signs are counted likewise. A percentage is null where the mean size is within the margin. Agreement between methods doesn't show that they're right.", "quantities": [{"quantity": "the energy that passivation takes up, in eV, with atoms exchanged with their elements and the Fermi level at mid-gap in the material that each member names", "methods_and_checks": [{"for": ["25%: a dangling bond on Si, backed by two Si and one O, with Si₀.₇₅Ge₀.₂₅"], "about": "Plane-wave PAW DFT, with waves that fade out about a cutoff of 510 eV and end at 561, the one k-point (¼, ¼, ¼) and 0.01 eV of Gaussian smearing. The meta-GGA r²SCAN and the screened hybrid HSE06 each relaxed all the atoms, at a fixed lattice. The learned potential PET-MAD proposed the forms. Each defect is in its lowest held charge, and a group such as OH is whole unless a note says otherwise. A layer's band edges are calculated apart, in the same functional on a k-mesh, and lined up by the potential at its inner atoms. They are the bulk material's, and lack a thin layer's confinement, though a monolayer's are those of the lone sheet. A crystal's have r²SCAN's shift from spin–orbit coupling, which nothing else has, and a glass's lie in the tails of its bands. Against 10 measured activation energies of H₂'s reaction with dangling bonds and of the H's loss, with zero-point terms, HSE06 was 0.35 eV off on average (16% of their size). That missed our marks, but beat predicting no change between like cases. The others' mean misses were: HISS 0.36 eV (17%), r²SCAN 0.39 eV (18%). At the Si and Ge of a channel, its barriers counted from H₂ in the gas were on average 0.33 eV too low (21%), and its energies to free an H atom 0.48 eV too high (18%). Some of the measured barriers count from H₂ dissolved in the oxide, which could move that first error by 0.1 eV (6%) either way. Those are all in Si, SiGe, SiC or SiO₂, and no other material's, passivant's or step's energy was checked. r²SCAN's anharmonic X–H stretches were on average 2.6% from 12 measured ones, some of them on free surfaces. That failed our check, as it did no better between like cases than predicting no change. Against 10 measured levels of dangling bonds at Si and SiC under SiO₂, HSE06 was 0.58 eV off on average (28% of the gap). That failed our check, as it did no better between like cases than predicting no change. On Si its +1/0 levels were on average 0.31 eV too low (28%), and its 0/−1 levels 0.13 eV too high (12%). On SiC those of a C adatom over a second-layer C, which may not be the measured centre, were 2.01 eV too high (62%). Against 46 measured levels of main-group defects in bulk crystals, placed in the middle of such stacks' channels, HSE06 gave a value for 43, and was 0.13 eV off on average (7% of the gap). That missed our marks, but beat predicting no change between like cases. Against 24 measured levels of transition metals placed likewise, HSE06 was 0.18 eV off on average (13% of the gap). That passed our check. Against 9 measured levels in insulators, which are less surely assigned, HSE06 gave a value for 7, and was 0.54 eV off on average (8% of the insulator's calculated gap), mostly too low. That missed our marks, but beat predicting no change between like cases. Against 36 measured valence offsets at insulators, HSE06 was 0.73 eV off on average (36% of their size), mostly too low. That missed our marks, but beat predicting no change between like cases. HSE06's isotropic hyperfine couplings were a median of 22% from 9 measured ones. That missed our marks, but beat predicting no change between like cases. On SiO₂ on strained Si₀.₇₅Ge₀.₂₅(001): The disorder of so small a cell leaves a built-in field of about 0.5 V/nm in the film, in HSE06, which shifts its levels with depth. The alloy's order has two planes of pure Si and two of half Ge in turn, which a trend with depth will follow. The three planes beside interface 2 have no Ge."}, {"for": ["50%: a dangling bond on Si, backed by one Ge, one O and one Si, with Si₀.₅Ge₀.₅"], "about": "Plane-wave PAW DFT, with waves that fade out about a cutoff of 510 eV and end at 561, the one k-point (¼, ¼, ¼) and 0.01 eV of Gaussian smearing. The meta-GGA r²SCAN and the screened hybrid HSE06 each relaxed all the atoms, at a fixed lattice. The learned potential PET-MAD proposed the forms. Each defect is in its lowest held charge, and a group such as OH is whole unless a note says otherwise. A layer's band edges are calculated apart, in the same functional on a k-mesh, and lined up by the potential at its inner atoms. They are the bulk material's, and lack a thin layer's confinement, though a monolayer's are those of the lone sheet. A crystal's have r²SCAN's shift from spin–orbit coupling, which nothing else has, and a glass's lie in the tails of its bands. Against 10 measured activation energies of H₂'s reaction with dangling bonds and of the H's loss, with zero-point terms, HSE06 was 0.35 eV off on average (16% of their size). That missed our marks, but beat predicting no change between like cases. The others' mean misses were: HISS 0.36 eV (17%), r²SCAN 0.39 eV (18%). At the Si and Ge of a channel, its barriers counted from H₂ in the gas were on average 0.33 eV too low (21%), and its energies to free an H atom 0.48 eV too high (18%). Some of the measured barriers count from H₂ dissolved in the oxide, which could move that first error by 0.1 eV (6%) either way. Those are all in Si, SiGe, SiC or SiO₂, and no other material's, passivant's or step's energy was checked. r²SCAN's anharmonic X–H stretches were on average 2.6% from 12 measured ones, some of them on free surfaces. That failed our check, as it did no better between like cases than predicting no change. Against 10 measured levels of dangling bonds at Si and SiC under SiO₂, HSE06 was 0.58 eV off on average (28% of the gap). That failed our check, as it did no better between like cases than predicting no change. On Si its +1/0 levels were on average 0.31 eV too low (28%), and its 0/−1 levels 0.13 eV too high (12%). On SiC those of a C adatom over a second-layer C, which may not be the measured centre, were 2.01 eV too high (62%). Against 46 measured levels of main-group defects in bulk crystals, placed in the middle of such stacks' channels, HSE06 gave a value for 43, and was 0.13 eV off on average (7% of the gap). That missed our marks, but beat predicting no change between like cases. Against 24 measured levels of transition metals placed likewise, HSE06 was 0.18 eV off on average (13% of the gap). That passed our check. Against 9 measured levels in insulators, which are less surely assigned, HSE06 gave a value for 7, and was 0.54 eV off on average (8% of the insulator's calculated gap), mostly too low. That missed our marks, but beat predicting no change between like cases. Against 36 measured valence offsets at insulators, HSE06 was 0.73 eV off on average (36% of their size), mostly too low. That missed our marks, but beat predicting no change between like cases. HSE06's isotropic hyperfine couplings were a median of 22% from 9 measured ones. That missed our marks, but beat predicting no change between like cases. For SiO₂ on strained Si₀.₅Ge₀.₅(001), the HSE06 barrier for electrons from Si₀.₅Ge₀.₅ into amorphous SiO₂, as a mean over its interfaces, is 0.70 eV (23%) under one laboratory's measurement. On SiO₂ on strained Si₀.₅Ge₀.₅(001): The disorder of so small a cell leaves a built-in field of about 0.5 V/nm in the film, in HSE06, which shifts its levels with depth."}], "members": [{"member": "25%: a dangling bond on Si, backed by two Si and one O, with Si₀.₇₅Ge₀.₂₅", "HSE06": -0.27, "HISS": -0.2, "r²SCAN": -0.2}, {"member": "50%: a dangling bond on Si, backed by one Ge, one O and one Si, with Si₀.₅Ge₀.₅", "HSE06": -0.25, "HISS": -0.17, "r²SCAN": -0.17}], "agreement": {"margin": 0.05, "all methods": {"on_each_member's_sign": {"agree": 2, "disagree": 0}, "on_each_pair's_order": {"agree": 0, "disagree": 0, "too_close_to_tell": 1}}, "HISS against HSE06": {"on_each_member's_sign": {"agree": 2, "disagree": 0}, "on_each_pair's_order": {"agree": 0, "disagree": 0, "too_close_to_tell": 1}, "mean_difference": 0.075, "mean_absolute_difference_as_percent_of_the_mean_size": 28.8, "mean_absolute_difference_in_changes_between_members_as_percent_of_their_mean_size": null}, "r²SCAN against HSE06": {"on_each_member's_sign": {"agree": 2, "disagree": 0}, "on_each_pair's_order": {"agree": 0, "disagree": 0, "too_close_to_tell": 1}, "mean_difference": 0.075, "mean_absolute_difference_as_percent_of_the_mean_size": 28.8, "mean_absolute_difference_in_changes_between_members_as_percent_of_their_mean_size": null}}}]}